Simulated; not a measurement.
{"formula": "Li5Ni3Ti2O10", "space_group": "P-1", "property": "magnetic ground state among collinear orders", "method": {"name": "r²SCAN+U (U = 2.4 eV on Ni and 1.4 eV on Ti)", "program": "dft", "known_error": "On oxides and halides with a U in our tests, it told rightly whether a magnet has a net moment or is an antiferromagnet in 158 of 184, missed measured ordered moments by 0.3 μB on average, and gave an order to 10 of 11 that really have none. Its competing phases and elements may have used any of our builds. Put on one zero, their energies agreed within 0.13 meV per atom in nine of ten, but about one magnetic run in fifty ended in another state."}, "notes": ["The moments are spins alone, and a site's is that within a sphere whose radius is about 0.4 of its atom's shortest bond.", "A label such as Ni1 counts that element's sites, in the structure's order.", "In our tests on oxides of divalent Mn or Ni, the gap in r²SCAN with a U was mostly too narrow, by up to 1.8 eV."], "caution": "Some of these results are doubtful; see the notes after them.", "structure": {"cell": {"a": 5.053, "b": 5.087, "c": 7.659, "alpha": 108.74, "beta": 101.26, "gamma": 100.74}, "sites": [["Li", "1a", 0, 0, 0], ["Li", "2i", 0.092, 0.1964, 0.7049], ["Li", "2i", 0.2787, 0.5984, 0.1034], ["Ni", "1f", 0.5, 0, 0.5], ["Ni", "2i", 0.1969, 0.3936, 0.3994], ["Ti", "2i", 0.3946, 0.7828, 0.8068], ["O", "2i", 0.063, 0.6091, 0.8424], ["O", "2i", 0.1764, 0.8047, 0.5581], ["O", "2i", 0.279, 0.0127, 0.2709], ["O", "2i", 0.3637, 0.1767, 0.9583], ["O", "2i", 0.4512, 0.4166, 0.6554]], "relaxed_in": "r²SCAN+U (U = 2.4 eV on Ni and 1.4 eV on Ti)", "starting_structure": "a calculated one from the Materials Project"}, "values": {"magnetic_order": "ferromagnetic", "kind_of_order_is_decided_in_this_method": false, "net_moment_μB_per_formula_unit": 5.0, "magnetisation_T": 0.33, "site_moments_μB": {"Ni1": 1.21, "Ni2": 1.63, "O5": 0.14}, "list_of_orders": [{"order": "parallel spins", "energy_meV_per_magnetic_atom": 0}, {"order": "spins opposed in all of the Ni2–Ni2 pairs at 2.90 Å, all of the Ni1–Ni2 pairs at 2.94 Å, none at 4.05 Å and all of the Ni2–Ni2 pairs at 5.83 Å", "energy_meV_per_magnetic_atom": 0.1}, {"order": "spins opposed in all of the Ni2–Ni2 pairs at 2.90 Å, all of the Ni1–Ni2 pairs at 2.94 Å, none at 4.05 Å and none of the Ni2–Ni2 pairs at 5.83 Å", "energy_meV_per_magnetic_atom": 0.2}, {"order": "spins opposed in none of the Ni2–Ni2 pairs at 2.90 Å, all of the Ni1–Ni2 pairs at 2.94 Å, all at 4.05 Å and all of the Ni2–Ni2 pairs at 5.83 Å", "energy_meV_per_magnetic_atom": 38}]}, "ground_state": {"method": "r²SCAN+U", "program": "dft", "energy_above_hull_meV_per_atom": 18}, "notes_on_the_results": {"notes": ["By their coarse meshes of k-points, the list's energies can be several meV off.", "The magnetic order is undecided, since the lowest states are too close to rank with confidence. One of them has opposed spins and no net moment, and the values are for another. The pairs that O bridges at over 140° are Ni–O–Ni at 4.05 Å (174°).", "This is the lowest state found from 19 collinear starts. The list's distances and energies, per Ni, are from rougher runs with fewer k-points, on the structure relaxed from parallel spins. With the full k-points, and relaxed only where that promised a gain, the best other state lies 0.1 meV per Ni higher. The gap depends on the order: in r²SCAN+U and on the same k-points, another state, with opposed spins and no net moment, has a gap that is 0.17 eV wider. The list leaves out further states, from +0.4 up.", "The electrons with a U may settle in several states, and this is the lowest that a search found in this cell."]}}